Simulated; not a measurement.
{"formula": "Sr2Rh4InBi3", "space_group": "P-4m2", "property": "plasma frequency and Fermi velocity", "method": {"name": "r²SCAN", "program": "The DFT code and BoltzTraP2 26.3.1", "known_error": "In our tests on 28 metals, its plasma frequencies missed the measured ones by 13% in the median and were mostly too high, most of all in the magnets Fe and FeSn, at 1.7 and 2.6 times the measured."}, "notes": ["BoltzTraP2 interpolated the bands from 2189 irreducible k-points. The sums over the Fermi surface are at 300 K, without spin–orbit coupling. The plasma frequency is Drude's, unscreened. All electrons are taken to have one mean free path λ, which isn't calculated. Correlations that make electrons heavier are left out.", "These are the figures of the magnetic order that is given, and can change much with that order."], "caution": "The crystal's structure or ground state is in some doubt; see the notes after the results.", "values": {"plasma_frequency_eV": 3.62, "rms_fermi_velocity_1e5_m_per_s": 4.28, "resistivity_times_mean_free_path_1e-16_ohm_m2": 16.9, "lowest_plasma_frequency_eV": 2.99, "highest_plasma_frequency_eV": 3.9, "resistivity_times_mean_free_path_along_best_axis_1e-16_ohm_m2": 14.1, "resistivity_times_mean_free_path_along_worst_axis_1e-16_ohm_m2": 27.9}, "structure": {"cell": {"a": 4.623, "c": 10.998}, "sites": [["Sr", "2g", 0, 0.5, 0.2474], ["Rh", "1a", 0, 0, 0], ["Rh", "1b", 0.5, 0.5, 0], ["Rh", "2g", 0, 0.5, 0.6281], ["In", "1c", 0.5, 0.5, 0.5], ["Bi", "1d", 0, 0, 0.5], ["Bi", "2g", 0, 0.5, 0.8708]], "relaxed_in": "r²SCAN", "starting_structure": "a calculated one from the Alexandria database"}, "ground_state": {"method": "r²SCAN", "program": "dft", "energy_above_hull_meV_per_atom": 48, "magnetic_order": "antiferromagnetic", "kind_of_order_is_decided_in_this_method": false}, "notes_on_the_results": {"notes": ["The plasma frequency is 3.90 eV in the ab plane and 2.99 along c, with a root mean square of 3.62. On their own k-mesh, these sums have 0.65 states per eV and atom at the Fermi level.", "The resistivity times λ is 14.1 × 10⁻¹⁶ Ω m² in the ab plane and 27.9 along c, with a harmonic mean of 16.9.", "The remaining notes are on the crystal's structure and ground state.", "The magnetic order is undecided, since the lowest states are too close to rank with confidence. DFT often gives a metal weak moments that the real one lacks, so this one's may not be real."]}, "run_times": {"this_property": ["r²SCAN single point with band energies, 19 runs (20 atoms, 256 k-points, spin-polarised): from 53 s (bands at 30 k-points) to 6.2 min (bands at 320 k-points) on 16 vCPUs (AMD EPYC), summing to 68 min.", "BoltzTraP2, band interpolation and Boltzmann transport, 6 runs (20 atoms, 34 bands): from 5 s (30 irreducible k-points) to 61 s (2,189 irreducible k-points) on 4 vCPUs (AMD EPYC), summing to 94 s.", "Together these used 18 vCPU-hours."]}}